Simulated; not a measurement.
{"formula": "NaLiB2N2H10", "space_group": "P-1", "property": "point defect", "of": {"defect": "O on N's site", "site": ["N", "2i", 0.4883, 0.2214, 0.1163]}, "method": {"name": "HSE06 supercell at one k-point, with the atoms held where r²SCAN left them after a search in PBEsol, and corrected for its size", "program": "VASP 6.6.1, with our DFT code for the band gap and the permittivities, and pydefect 0.10.1 for the correction"}, "notes": ["Only the nearest neighbours are listed, so longer bonds may be left out.", "The remaining notes are on the crystal's structure and ground state.", "The gap in r²SCAN is typically 20 to 30% too narrow, by our tests."], "caution": "Some of these results are doubtful; see the notes after them.", "structure": {"cell": {"a": 5.056, "b": 7.147, "c": 8.777, "alpha": 102.55, "beta": 101.36, "gamma": 109.6}, "sites": [["Na", "2i", 0.1476, 0.268, 0.4813], ["Li", "2i", 0.4907, 0.061, 0.8697], ["B", "2i", -0.0366, 0.8717, 0.2478], ["B", "2i", 0.3551, 0.6894, 0.6967], ["N", "2i", 0.1078, 0.7573, 0.1429], ["N", "2i", 0.4883, 0.2214, 0.1163], ["H", "2i", 0.0452, 0.9756, 0.7941], ["H", "2i", -0.0232, 0.6825, 0.0262], ["H", "2i", 0.0974, 0.5725, 0.6704], ["H", "2i", 0.1159, 0.9365, 0.3904], ["H", "2i", 0.1325, 0.6419, 0.1868], ["H", "2i", 0.2677, 0.1704, 0.0979], ["H", "2i", 0.2911, 0.2366, 0.7577], ["H", "2i", 0.3625, 0.8316, 0.6373], ["H", "2i", 0.4738, 0.5898, 0.6231], ["H", "2i", 0.5394, 0.341, 0.0678]], "relaxed_in": "r²SCAN", "starting_structure": "a calculated one from the Open Quantum Materials Database"}, "values": {"host_band_gap_eV": 5.56, "stable_charges": [1, -1], "transition_levels": [{"charges": "+1/-1", "above_valence_band_eV": 3.01, "below_conduction_band_eV": 2.55}]}, "ground_state": {"method": "r²SCAN", "program": "our DFT code", "energy_above_hull_meV_per_atom": 34, "magnetic_order": "none"}, "notes_on_the_results": {"notes": ["Charges from +1 to −1 were calculated, in a supercell of 128 atoms whose images lie 10.0 Å apart. There, at one mean-value k-point, away from Γ, VASP relaxed ten defect structures with PBEsol, and then, with r²SCAN, the best at each charge that the defect held. A relaxation stops, often at its first step in the second functional, once it is predicted to gain under 4 meV more in the first or 8 meV in the second, and that gain is counted. One that runs out of steps may have up to 50 meV left. The size correction (after Kumagai and Oba) uses a static permittivity of 3.9 to 5.5 by axis. Of two sites it is on the one that is lowest at a charge of +1, by 0.27 eV in PBEsol. Its other charges were started only there, and on another site its levels may differ.", "VASP then ran HSE06 on three of the defect's structures and on the perfect cell, with the atoms held. Those are the states that were stable in r²SCAN or might become so, and the hybrid hasn't tested any other charge. The valence-band top is the perfect cell's highest level, moved by r²SCAN's step from its k-point to the true top, and the gap of 5.6 eV is HSE06's by our DFT code.", "As the Fermi level rises through the gap, the defect's charge goes from +1 to −1. (+1/−1) lies 3.01 eV above the valence-band top and 2.55 eV below the conduction-band bottom. It takes more than one electron at once (negative U), and there the charge 0 lies 1.06 eV higher.", "Counting from the valence-band top, the study from r²SCAN's energies, in the same gap, has (+1/−1) at 2.85 eV.", "At a charge of +1, it has 2 H at 1.01 Å, where N had 2 H at 1.02 Å, and lies 0.6 Å off the site, and 2 H atoms have moved 1.0 to 1.3 Å towards the defect's site. At a charge of −1, it has 1 B at 1.39 Å, where N had 2 H at 1.02 Å and 1 B at 1.56 Å (of which 2 H are now 1.82 to 2.59 Å away), and lies 0.4 Å off the site, and 2 H atoms have moved 1.5 to 1.9 Å off their sites.", "HSE06 often makes so wide a gap too narrow, by a few tenths of an eV or, in the widest, by over 2 eV, so levels may lie further from one edge or both than is given, and one just inside the true gap may be missed.", "The remaining notes are on the crystal's structure and ground state.", "Learned potentials relaxed some other structures of this formula and put them higher, and DFT didn't calculate them, so one may still be lower."], "on_the_method": {"known_error": "Twenty donors' levels were 0.13 eV from measured ones on average, but the eight deeper than 0.1 eV were 0.3 off and the worst 1.2."}}, "run_times": {"this_property": ["Our DFT code, r²SCAN single point (32 atoms, 48 k-points): 3 s on 16 vCPUs (AMD EPYC).", "Our DFT code, HSE06 single point with band energies (32 atoms, 24 k-points, bands at 1 k-point): 50 s on 16 vCPUs (Intel Xeon).", "Our DFT code, r²SCAN single point with band energies (32 atoms, 72 k-points, bands at 4 k-points): 7 s on 16 vCPUs (Intel Xeon).", "Our DFT code, r²SCAN DFPT Γ-point phonons, permittivity and Born charges with their ground state (32 atoms, 48 k-points, further k-points of its own for the field's response): 49 s on 16 vCPUs (AMD EPYC).", "pydefect, finite-size charge corrections, 12 runs: 2 to 4 s each on 4 vCPUs, summing to 30 s.", "Its runs, timed or not, include those on the perfect crystal, and the semilocal search for the defect's structures."]}}